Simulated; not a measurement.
{"formula": "Mg3Ni8In", "space_group": "R3m", "property": "magnetic ground state among collinear orders", "method": {"name": "r²SCAN", "program": "dft", "known_error": "On metals of V to Ni other than oxides and halides in our tests, it told rightly whether a magnet has a net moment or is an antiferromagnet in 82 of 96, made strong magnets' net moments 14% too large on average, and gave moments to 13 of 22 that have no magnetic order. Its competing phases and elements may have used any of our builds. Put on one zero, their energies agreed within 0.13 meV per atom in nine of ten, but about one magnetic run in fifty ended in another state."}, "notes": ["The moments are spins alone, and a site's is that within a sphere whose radius is about 0.4 of its atom's shortest bond.", "A label such as Ni1 counts that element's sites, in the structure's order.", "Moments that are too large can reverse the polarisation's sign, as they do in iron.", "In our tests r²SCAN made most magnetic metals' net moments too large, a few by over half. A weak moment can be several times too large, and even a large one may not be real."], "caution": "Some of these results are doubtful; see the notes after them.", "structure": {"cell": {"a": 4.791, "c": 23.51}, "sites": [["Mg", "3a", 0, 0, 0], ["Mg", "3a", 0, 0, 0.1243], ["Mg", "3a", 0, 0, 0.4977], ["Ni", "3a", 0, 0, 0.3114], ["Ni", "3a", 0, 0, 0.8112], ["Ni", "9b", 0.1663, 0.8337, 0.8943], ["Ni", "9b", 0.1669, 0.8331, 0.3949], ["In", "3a", 0, 0, 0.6232]], "relaxed_in": "r²SCAN", "starting_structure": "a calculated one from the Alexandria database"}, "values": {"magnetic_order": "ferromagnetic", "kind_of_order_is_decided_in_this_method": false, "net_moment_μB_per_formula_unit": 2.24, "magnetisation_T": 0.17, "site_moments_μB": {"Ni1": 0.3, "Ni2": 0.32, "Ni3": 0.3, "Ni4": 0.33}, "spin_polarisation_at_fermi_level_percent": -36, "list_of_orders": [{"order": "parallel spins", "energy_meV_per_magnetic_atom": 0}, {"order": "no moments", "energy_meV_per_magnetic_atom": 5.2}]}, "ground_state": {"method": "r²SCAN", "program": "dft", "energy_above_hull_meV_per_atom": 20}, "notes_on_the_results": {"notes": ["By their coarse meshes of k-points, the list's energies can be several meV off.", "The polarisation is averaged over about 0.1 eV, and is negative since it favours the minority spin.", "The magnetic order is undecided, since the lowest states are too close to rank with confidence. One of them has no moments, and the values are for another. DFT often gives a metal weak moments that the real one lacks, so this one's may not be real.", "This is the lowest state found from seven collinear starts. The list's distances and energies, per Ni, are from rougher runs with fewer k-points, on the structure relaxed from parallel spins. With the full k-points, and relaxed only where that promised a gain, the best other state lies 1.8 meV per Ni higher."]}}